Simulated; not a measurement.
{"material": "amorphous Si₆₄Li₁₉Mg₁₇ oxide", "family": "silicate glasses and oxynitrides", "design": {"base": "Si", "second": "Li", "second_percent": 19, "third": "Mg", "third_percent": 17, "fourth": null, "fourth_percent": 0, "nitrogen": 0}, "nominal_atomic_percent": {"Li": 7.47, "Mg": 6.68, "O": 60.71, "Si": 25.15}, "method": "One cell of this glass, which learned potentials quenched from the melt and DFT then relaxed. One cell's values scatter about the glass's. Springs kept the hot anions from pairing. So fast a quench leaves more disorder than a real glass has, and the composition may really crystallise or unmix. VASP then calculated the cells in r²SCAN+rVV10 at one k-point, without spin. A cell counts as relaxed if no force is over 0.15 eV/Å. A learned potential proposes how the ions follow a strain or a field, and directions in which it slides are pinned. That can leave one cell's modulus a fifth too high. The moduli are Voigt's averages, an upper bound. Neighbours are counted within 1.32 times the cation's usual distance to its three nearest anions, and their means are over the cations. The mean bond length averages each kind of bond's median. The formation energy is from the elements' crystals and molecules, whose runs had their own cutoff and k-meshes, with no correction. The electrons' responses are plain r²SCAN's. The spectrum is of independent electrons on a finer mesh, with the empty bands raised by HSE06's shift. Tauc's line is fitted where α is 30,000 to 200,000 per cm, and no gap is given where it ends well below the cells' lowest transitions. The index is at 633 nm, from ε∞ in a finite field, with that spectrum's dispersion.", "check_against_measurements": {"summary": "Against measurements on dense films and bulk glasses of oxides and oxynitrides, this method's mean error, and its root-mean-square error in a change, were: density 1% low and 5% (45 cases); Young's modulus 18% low and 21% (29 cases); index 1% high and 3% (34 cases); dielectric constant κ 3% low and 37% (76 cases); Tauc gap 13% low and 23% (31 cases, and 1 with no value). Over amorphous materials of all sorts, they were 1% high and 2% for 50 bond lengths, and 1% high and 13% for 53 coordination numbers. No formation energy or thermal conductivity was compared.", "properties": {"density": {"bar": "met", "least_change_taken_as_resolved": "12%"}, "Young's modulus": {"bar": "missed, with an error in a change of 21% (23% among films), against a bar of 11% and 64% for predicting no change", "least_change_taken_as_resolved": "26%"}, "refractive index": {"bar": "missed, with an error in a change of 4.1% among films, against a bar of 3.5% and 19% for predicting no change", "least_change_taken_as_resolved": "7%"}, "dielectric constant κ": {"bar": "missed, with an error in a change of 37% (45% among films), against a bar of 15% and 90% for predicting no change", "least_change_taken_as_resolved": "57%"}, "Tauc gap": {"bar": "missed, with an error in a change of 23%, against a bar of 9% and 39% for predicting no change", "least_change_taken_as_resolved": "26%"}, "mean bond length": {"bar": "missed, with an error in a change of 2.7% among films, against a bar of 2% and 22% for predicting no change", "least_change_taken_as_resolved": "4%"}, "mean coordination number": {"bar": "missed, with an error in a change of 13% (15% among films), against a bar of 10% and 69% for predicting no change", "least_change_taken_as_resolved": "17%"}}}, "atoms_in_the_cell": {"Li": 8, "Mg": 7, "O": 61, "Si": 25}, "density_g_per_cm3": 2.495, "youngs_modulus_gpa": 79.18, "mean_coordination": 4.1, "mean_bond_length_angstrom": 1.778, "formation_energy_ev_per_atom": -2.903, "static_dielectric_constant": 5.763, "refractive_index": 1.542, "tauc_gap_ev": 6.577, "bulk_modulus_gpa": 52.174, "shear_modulus_gpa": 31.747, "electronic_dielectric_constant": 2.348, "hse06_gap_between_levels_at_gamma_ev": 5.719, "failures": [], "structure_from_the_learned_potential": {"cubic_cell_side_angstrom": 10.846, "positions_angstrom": {"Li": [[1.548, 9.006, 8.993], [9.263, 7.399, 3.173], [0.584, 2.251, 4.861], [4.755, 10.0, 4.213], [5.925, 5.61, 0.245], [6.47, 0.432, 9.68], [0.392, 2.337, 7.713], [2.493, 1.222, 2.619]], "Mg": [[2.72, 0.86, 5.768], [6.11, 1.657, 6.579], [10.382, 0.138, 10.177], [7.88, 9.904, 4.715], [6.363, 4.138, 3.023], [8.909, 1.797, 2.453], [4.677, 1.042, 0.708]], "O": [[7.534, 7.334, 8.676], [9.021, 5.082, 4.733], [6.298, 5.886, 3.628], [6.317, 0.386, 4.864], [2.959, 10.108, 4.707], [9.844, 7.142, 6.102], [2.105, 3.709, 9.807], [9.113, 10.814, 3.553], [7.304, 6.504, 6.171], [4.84, 0.787, 2.691], [9.536, 2.994, 8.8], [4.636, 0.313, 9.687], [4.424, 2.881, 9.012], [10.684, 0.467, 8.328], [8.724, 9.656, 8.926], [0.321, 2.048, 10.545], [9.829, 0.376, 1.207], [8.779, 2.772, 0.507], [2.375, 8.583, 2.67], [2.321, 1.292, 9.002], [4.38, 8.936, 0.993], [3.669, 6.498, 1.872], [5.134, 2.724, 4.624], [1.034, 3.656, 6.586], [6.402, 1.807, 0.145], [3.199, 4.591, 5.319], [5.167, 7.386, 7.464], [10.183, 8.718, 2.063], [7.363, 3.064, 6.951], [6.404, 7.339, 1.445], [0.779, 8.415, 4.679], [6.734, 4.299, 1.154], [6.777, 9.148, 10.463], [2.788, 1.742, 0.773], [0.433, 9.322, 10.489], [7.155, 9.044, 6.745], [0.873, 10.59, 3.087], [1.738, 4.706, 1.58], [4.954, 8.217, 3.419], [7.074, 0.556, 7.905], [0.798, 0.628, 5.943], [0.643, 6.905, 0.672], [3.823, 5.446, 8.598], [9.118, 7.774, 10.754], [1.518, 6.443, 6.405], [0.808, 5.015, 4.374], [0.554, 9.002, 7.152], [2.558, 2.217, 4.285], [10.512, 4.628, 10.755], [10.147, 2.976, 3.467], [4.18, 1.142, 7.069], [5.157, 7.093, 10.065], [3.997, 4.042, 2.811], [7.315, 3.972, 9.497], [2.946, 8.005, 8.853], [7.112, 2.286, 3.083], [4.115, 4.593, 0.236], [9.199, 10.389, 6.396], [8.959, 5.054, 7.5], [7.611, 8.255, 3.688], [10.127, 5.467, 2.397]], "Si": [[7.176, 3.188, 0.114], [0.34, 5.409, 1.145], [8.799, 5.884, 6.132], [3.335, 4.948, 1.626], [10.582, 8.225, 0.527], [10.192, 10.326, 2.482], [10.795, 10.571, 6.941], [4.144, 7.057, 8.71], [5.639, 8.198, 0.291], [1.761, 9.458, 3.896], [1.947, 2.165, 10.338], [3.636, 3.4, 4.312], [1.63, 4.886, 5.799], [6.396, 7.364, 3.144], [8.069, 8.414, 9.739], [3.802, 8.049, 2.263], [0.526, 7.703, 6.128], [5.884, 1.46, 3.708], [3.948, 1.306, 8.662], [9.99, 3.174, 10.344], [8.022, 10.222, 7.536], [6.735, 7.533, 7.253], [10.232, 4.531, 3.774], [8.182, 3.734, 8.102], [3.635, 4.184, 9.549]]}}, "structure_relaxed_by_dft": {"cubic_cell_side_angstrom": 10.82, "positions_angstrom": {"Li": [[1.533, 9.02, 8.971], [9.253, 7.367, 3.176], [0.587, 2.255, 4.855], [4.756, 9.969, 4.219], [5.929, 5.616, 0.246], [6.471, 0.413, 9.672], [0.377, 2.336, 7.691], [2.494, 1.217, 2.621]], "Mg": [[2.718, 0.852, 5.757], [6.093, 1.657, 6.557], [10.336, 0.143, 10.153], [7.865, 9.879, 4.708], [6.388, 4.124, 3.035], [8.895, 1.789, 2.452], [4.664, 1.015, 0.715]], "O": [[7.511, 7.31, 8.657], [8.997, 5.067, 4.719], [6.272, 5.867, 3.632], [6.306, 0.38, 4.863], [2.958, 10.08, 4.698], [9.806, 7.136, 6.087], [2.099, 3.696, 9.762], [9.097, 10.792, 3.557], [7.269, 6.481, 6.155], [4.823, 0.779, 2.691], [9.51, 2.982, 8.775], [4.628, 0.286, 9.669], [4.419, 2.857, 8.982], [10.643, 0.482, 8.309], [8.711, 9.626, 8.905], [0.32, 2.044, 10.526], [9.795, 0.377, 1.201], [8.757, 2.761, 0.506], [2.351, 8.551, 2.664], [2.316, 1.271, 8.978], [4.36, 8.929, 0.993], [3.654, 6.476, 1.859], [5.135, 2.721, 4.619], [1.039, 3.638, 6.557], [6.383, 1.791, 0.155], [3.205, 4.603, 5.306], [5.138, 7.389, 7.437], [10.17, 8.697, 2.067], [7.349, 3.064, 6.913], [6.379, 7.319, 1.439], [0.759, 8.41, 4.675], [6.722, 4.292, 1.162], [6.769, 9.133, 10.447], [2.789, 1.739, 0.773], [0.448, 9.324, 10.478], [7.138, 9.027, 6.73], [0.88, 10.581, 3.073], [1.73, 4.675, 1.569], [4.934, 8.195, 3.414], [7.064, 0.573, 7.896], [0.797, 0.623, 5.921], [0.669, 6.894, 0.665], [3.826, 5.426, 8.558], [9.115, 7.75, 10.73], [1.51, 6.434, 6.406], [0.809, 5.028, 4.364], [0.542, 8.986, 7.152], [2.559, 2.216, 4.289], [10.48, 4.627, 10.718], [10.138, 2.972, 3.45], [4.177, 1.127, 7.045], [5.128, 7.09, 10.034], [3.987, 4.018, 2.798], [7.288, 3.958, 9.473], [2.902, 7.975, 8.813], [7.108, 2.273, 3.079], [4.109, 4.575, 0.223], [9.175, 10.365, 6.377], [8.941, 5.048, 7.486], [7.597, 8.236, 3.68], [10.1, 5.469, 2.386]], "Si": [[7.156, 3.176, 0.12], [0.343, 5.401, 1.134], [8.767, 5.872, 6.115], [3.329, 4.924, 1.614], [10.576, 8.213, 0.532], [10.171, 10.307, 2.479], [10.764, 10.551, 6.924], [4.117, 7.043, 8.678], [5.617, 8.188, 0.289], [1.753, 9.439, 3.888], [1.943, 2.155, 10.311], [3.638, 3.401, 4.307], [1.634, 4.885, 5.789], [6.376, 7.344, 3.141], [8.057, 8.384, 9.722], [3.782, 8.026, 2.257], [0.516, 7.691, 6.123], [5.876, 1.453, 3.704], [3.945, 1.281, 8.639], [9.964, 3.169, 10.318], [8.004, 10.204, 7.523], [6.708, 7.518, 7.235], [10.214, 4.529, 3.76], [8.161, 3.726, 8.078], [3.633, 4.167, 9.512]]}}, "run_times": ["melt and quench on the learned potential PET-MAD-S 1.6 (with VASP's single points, to correct its pressure), 6 runs (98 to 104 atoms): 2,556 to 3,080 s each on 4 vCPUs (Intel Xeon).", "r²SCAN+rVV10 relaxation in VASP, 6 runs (98 to 104 atoms): 204 to 648 s each on 16 vCPUs (AMD EPYC, Intel Xeon).", "r²SCAN response to a field in VASP, 4 runs (98 to 102 atoms): 616 to 1,063 s each on 16 vCPUs (AMD EPYC, Intel Xeon).", "r²SCAN response to a field in VASP (again, by damped steps, as the Born charges had missed their sum rule), 3 runs (98 to 102 atoms): 1,027 to 1,929 s each on 16 vCPUs (AMD EPYC, Intel Xeon).", "r²SCAN+rVV10 force constants in VASP, 4 runs (98 to 102 atoms): 356 to 543 s each on 16 vCPUs (AMD EPYC, Intel Xeon).", "r²SCAN+rVV10 elastic constants in VASP, 6 runs (98 to 104 atoms): 788 to 1,278 s each on 16 vCPUs (AMD EPYC, Intel Xeon).", "HSE06 levels in VASP, 4 runs (98 to 102 atoms): 99 to 163 s each on 16 vCPUs (AMD EPYC, Intel Xeon).", "r²SCAN optical spectrum in VASP, 4 runs (98 to 102 atoms): 279 to 637 s each on 16 vCPUs (AMD EPYC, Intel Xeon)."]}